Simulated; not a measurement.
{"formula": "MnFe3Sb2(PO4)6", "space_group": "P1", "property": "magnetic ground state among collinear orders", "method": {"name": "r²SCAN+U (U = 1.7 eV on Mn and 2.5 eV on Fe)", "program": "dft", "known_error": "On oxides and halides with a U in our tests, it told rightly whether a magnet has a net moment or is an antiferromagnet in 158 of 184, missed measured ordered moments by 0.3 μB on average, and gave an order to 10 of 11 that really have none. Its competing phases and elements may have used any of our builds. Put on one zero, their energies agreed within 0.13 meV per atom in nine of ten, but about one magnetic run in fifty ended in another state."}, "notes": ["The moments are spins alone, and a site's is that within a sphere whose radius is about 0.4 of its atom's shortest bond.", "A label such as Fe1 counts that element's sites, in the structure's order.", "The values with spin–orbit coupling rest on a further run, with no atom moved and the spins started along c. All the others leave it out.", "In our tests on oxides, the gap in r²SCAN with a U missed measured ones by 0.5 eV on average, and was about as often too wide as too narrow.", "With a U, an order of the d orbitals can distort a crystal far more than it really does."], "caution": "Some of these results are doubtful; see the notes after them.", "structure": {"cell": {"a": 8.44, "b": 8.542, "c": 8.697, "alpha": 115.45, "beta": 90.6, "gamma": 119.53}, "sites": [["Mn", "1a", 0, 0, 0], ["Fe", "1a", 0.1501, 0.2968, 0.5564], ["Fe", "1a", 0.4786, 0.9349, 0.479], ["Fe", "1a", 0.6917, 0.3597, 0.0641], ["Sb", "1a", 0.2927, 0.5882, 0.9802], ["Sb", "1a", 0.8085, 0.6156, 0.4831], ["P", "1a", 0.0842, 0.4592, 0.2875], ["P", "1a", 0.3033, 0.1636, 0.8041], ["P", "1a", 0.3828, 0.1734, 0.3101], ["P", "1a", 0.5959, 0.8796, 0.8093], ["P", "1a", 0.7859, 0.8506, 0.2721], ["P", "1a", 0.8615, 0.4059, 0.7401], ["O", "1a", 0.0705, 0.3101, 0.1025], ["O", "1a", 0.0764, 0.4716, 0.759], ["O", "1a", 0.1112, 0.4058, 0.4263], ["O", "1a", 0.1311, 0.9944, 0.8208], ["O", "1a", 0.2133, 0.0606, 0.1525], ["O", "1a", 0.2288, 0.6815, 0.3379], ["O", "1a", 0.2415, 0.3055, 0.7831], ["O", "1a", 0.3588, 0.2949, 0.4878], ["O", "1a", 0.3608, 0.0681, 0.6457], ["O", "1a", 0.4313, 0.0254, 0.3113], ["O", "1a", 0.4562, 0.6964, 0.8416], ["O", "1a", 0.4616, 0.3233, 0.9779], ["O", "1a", 0.5123, 0.8153, 0.6214], ["O", "1a", 0.5616, 0.3522, 0.2956], ["O", "1a", 0.5906, 0.8083, 0.2885], ["O", "1a", 0.6155, 0.0776, 0.9509], ["O", "1a", 0.7354, 0.1777, 0.6114], ["O", "1a", 0.7867, 0.8971, 0.82], ["O", "1a", 0.7884, 0.6583, 0.2397], ["O", "1a", 0.8268, 0.8974, 0.1216], ["O", "1a", 0.8358, 0.5321, 0.671], ["O", "1a", 0.8459, 0.469, 0.9289], ["O", "1a", 0.8859, 0.4386, 0.2844], ["O", "1a", 0.9434, 0.0236, 0.4481]], "relaxed_in": "r²SCAN+U (U = 1.7 eV on Mn and 2.5 eV on Fe)", "starting_structure": "a calculated one from the Materials Project"}, "values": {"magnetic_order": "ferrimagnetic", "kind_of_order_is_decided_in_this_method": false, "net_moment_μB_per_formula_unit": 1.0, "magnetisation_T": 0.025, "site_moments_μB": {"Mn": -3.31, "Fe1": 3.87, "Fe2": 4.07, "Fe3": -3.96, "O17": 0.07, "O9": 0.06, "O13": 0.07, "O1": -0.04, "O23": -0.03, "O19": -0.05, "O2": 0.04, "O7": 0.04, "O8": 0.11, "O3": 0.1, "O24": 0.12, "O16": -0.1, "O22": -0.09, "O12": -0.1, "O15": 0.06, "O10": 0.07, "O6": 0.07}, "with_spin_orbit": {"sizes_of_spin_moments_μB": {"Mn": 3.31, "Fe": {"from": 3.87, "to": 4.06}}, "net_spin_moment_μB_per_formula_unit": 1.0}, "without_it_on_the_same_k_points": {"sizes_of_spin_moments_μB": {"Mn": 3.31, "Fe": {"from": 3.87, "to": 4.06}}, "net_spin_moment_μB_per_formula_unit": 1.0}, "list_of_orders": [{"order": "the ground state's order (spins opposed in all of the Fe1–Mn pairs at 4.20 Å, all of the Fe2–Fe3 pairs at 4.45 Å, none of the Fe3–Mn pairs at 4.79 Å and none at 5.06 Å)", "energy_meV_per_magnetic_atom": -9.9}, {"order": "spins opposed in none of the Fe1–Mn pairs at 4.20 Å, all of the Fe2–Fe3 pairs at 4.45 Å, all of the Fe3–Mn pairs at 4.79 Å and all at 5.06 Å", "energy_meV_per_magnetic_atom": -9.8}, {"order": "spins opposed in all of the Fe1–Mn pairs at 4.20 Å, none of the Fe2–Fe3 pairs at 4.45 Å, none of the Fe3–Mn pairs at 4.79 Å and none at 5.06 Å", "energy_meV_per_magnetic_atom": -9.4}, {"order": "Fe opposed to Mn (spins opposed in all of the Fe1–Mn pairs at 4.20 Å, none of the Fe2–Fe3 pairs at 4.45 Å, all of the Fe3–Mn pairs at 4.79 Å and all at 5.06 Å)", "energy_meV_per_magnetic_atom": -1.4}, {"order": "parallel spins", "energy_meV_per_magnetic_atom": 0}]}, "ground_state": {"method": "r²SCAN+U", "program": "dft", "energy_above_hull_meV_per_atom": 57}, "notes_on_the_results": {"notes": ["By their coarse meshes of k-points, the list's energies can be several meV off.", "The crystal's relaxation began in space group R3 with 36 atoms in the primitive cell, and didn't keep that symmetry.", "The magnetic order is undecided, since the lowest states are too close to rank with confidence. One of them has a net moment of 9.0 μB per formula unit, and the values are for another. Spins are opposed in all of the Fe1–Mn pairs at 4.20 Å and in all of the Fe2–Fe3 pairs at 4.45 Å.", "This is the lowest state found from 34 collinear starts. The list's distances and energies, per Mn or Fe atom, are from rougher runs with fewer k-points, on the structure relaxed from parallel spins. With the full k-points, and relaxed only where that promised a gain, this state lies 9.9 meV per Mn or Fe atom below parallel spins. Relaxing this order promised next to no gain, so its structure is the one to which the parallel start relaxed. The list leaves out further states, from −8.3 up.", "The electrons with a U may settle in several states, and this is the lowest that a search found in this cell. The orbitals with a U have less symmetry than the starting structure, and the atoms were free to follow. A run that starts from free atoms' orbitals, with high parallel spins, ends instead in a metal. Before DFT's relaxation, which may have begun from a structure that a learned potential had relaxed, that lies 3 meV per atom above the lowest state that a search of the orbitals finds."]}}